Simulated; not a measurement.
{"formula": "Rb2U3O8(IO3)4", "space_group": "P-1", "property": "Bader charges", "method": {"name": "r²SCAN, with Bader's analysis of the density", "program": "our DFT code", "known_error": "In our tests on over 100 crystals, our DFT code's and VASP's mean charges of an element differed by 0.01 e in the median, and by about 0.3 e at most, in perchlorates, where our DFT code's match a calculation with all the electrons."}, "notes": ["Sites are numbered by element in the order of the structure's list, and are given only where an element's atoms differ by 0.05 e or more.", "A Bader charge is not an oxidation state: in a salt it's usually smaller, and in an alloy it also counts how the atoms share the space.", "Our own script averages the atoms' charges, and gives any maximum of the density on a bond between two like atoms of a non-metal or metalloid to those atoms.", "The values leave out spin–orbit coupling.", "The remaining notes are on the crystal's structure and ground state.", "Where empty 5f levels set the gap, that in r²SCAN can be far narrower than a hybrid functional's, and we haven't tested it against measurement.", "With spin–orbit coupling a gap in r²SCAN is usually too narrow, so it needn't be nearer the real one than the gap without."], "structure": {"cell": {"a": 7.079, "b": 8.012, "c": 9.163, "alpha": 91.17, "beta": 104.8, "gamma": 91.85}, "sites": [["Rb", "2i", 0.2449, 0.593, 0.8482], ["U", "1a", 0, 0, 0], ["U", "2i", 0.4508, 0.0798, 0.8063], ["I", "2i", 0.1227, 0.8014, 0.3784], ["I", "2i", 0.2981, 0.3496, 0.4397], ["O", "2i", 0.0491, 0.2131, 0.0686], ["O", "2i", 0.0493, 0.2847, 0.4438], ["O", "2i", 0.1092, 0.1092, 0.7146], ["O", "2i", 0.099, 0.6009, 0.2854], ["O", "2i", 0.2278, 0.9147, 0.2391], ["O", "2i", 0.3089, 0.9845, 0.9858], ["O", "2i", 0.3506, 0.5228, 0.5746], ["O", "2i", 0.426, 0.87, 0.7267], ["O", "2i", 0.4309, 0.1882, 0.5581], ["O", "2i", 0.4724, 0.2932, 0.8782]], "relaxed_in": "r²SCAN", "starting_structure": "a measured one from the Crystallography Open Database"}, "values": {"mean_charges_e": {"Rb": 0.91, "U": 3.06, "I": 2.72, "O": -1.09}, "charges_of_unlike_sites_e": {"O1": -0.96, "O2": -1.13, "O3": -1.18, "O4": -1.1, "O5": -1.19, "O6": -1.16, "O7": -1.12, "O8": -0.96, "O9": -1.16, "O10": -0.98}, "mean_basin_volumes_Å3": {"Rb": 25.7, "U": 14.5, "I": 17.6, "O": 16.1}}, "ground_state": {"method": "r²SCAN", "program": "our DFT code", "energy_above_hull_meV_per_atom": 0, "magnetic_order": "none"}, "notes_on_the_results": {"notes": ["The basins leave out 3% of the cell, where the density is under 0.001 electrons per bohr³."]}, "run_times": {"this_property": ["Our DFT code, r²SCAN single point with Bader charges (29 atoms, 90 k-points): 64 s on 16 vCPUs (AMD EPYC)."]}}